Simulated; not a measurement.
{"formula": "La8Ga2Si", "space_group": "C2/m", "property": "Bader charges", "method": {"name": "r²SCAN, with Bader's analysis of the density", "program": "our DFT code", "known_error": "In our tests on over 100 crystals, our DFT code's and VASP's mean charges of an element differed by 0.01 e in the median, and by about 0.3 e at most, in perchlorates, where our DFT code's match a calculation with all the electrons."}, "notes": ["Sites are numbered by element in the order of the structure's list, and are given only where an element's atoms differ by 0.05 e or more.", "A Bader charge is not an oxidation state: in a salt it's usually smaller, and in an alloy it also counts how the atoms share the space.", "Our own script averages the atoms' charges, and gives any maximum of the density on a bond between two like atoms of a non-metal or metalloid to those atoms.", "Electrons between the atoms, as in an electride, count as an atom's unless the density has a maximum there."], "structure": {"cell": {"a": 19.135, "b": 5.181, "c": 7.152, "beta": 108.87}, "sites": [["La", "4i", 0.0887, 0, 0.4592], ["La", "4i", 0.158, 0, 0.9726], ["La", "4i", 0.2906, 0, 0.6884], ["La", "4i", 0.4948, 0, 0.2297], ["Ga", "4i", 0.3277, 0, 0.2785], ["Si", "2a", 0, 0, 0]], "relaxed_in": "r²SCAN", "starting_structure": "a calculated one from the Alexandria database"}, "values": {"mean_charges_e": {"La": 0.7, "Ga": -1.78, "Si": -2.0}, "charges_of_unlike_sites_e": {"La1": 0.44, "La2": 0.88, "La3": 0.69, "La4": 0.77}, "mean_basin_volumes_Å3": {"La": 29.4, "Ga": 33.7, "Si": 33.2}}, "ground_state": {"method": "r²SCAN", "program": "our DFT code", "energy_above_hull_meV_per_atom": 47, "magnetic_order": "none"}, "run_times": {"this_property": ["Our DFT code, r²SCAN single point with Bader charges (11 atoms, 315 k-points): 25 s on 16 vCPUs (AMD EPYC)."]}}